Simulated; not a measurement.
{"formula": "SrPdCuZn", "space_group": "R3m", "property": "plasma frequency and Fermi velocity", "method": {"name": "r²SCAN", "program": "The DFT code and BoltzTraP2 26.3.1", "known_error": "In our tests on 28 metals, its plasma frequencies missed the measured ones by 13% in the median and were mostly too high, most of all in the magnets Fe and FeSn, at 1.7 and 2.6 times the measured."}, "notes": ["BoltzTraP2 interpolated the bands from 638 irreducible k-points. The sums over the Fermi surface are at 300 K, without spin–orbit coupling. The plasma frequency is Drude's, unscreened. All electrons are taken to have one mean free path λ, which isn't calculated. Correlations that make electrons heavier are left out."], "values": {"plasma_frequency_eV": 5.44, "rms_fermi_velocity_1e5_m_per_s": 7.79, "resistivity_times_mean_free_path_1e-16_ohm_m2": 13.9, "lowest_plasma_frequency_eV": 3.07, "highest_plasma_frequency_eV": 6.29, "resistivity_times_mean_free_path_along_best_axis_1e-16_ohm_m2": 10.9, "resistivity_times_mean_free_path_along_worst_axis_1e-16_ohm_m2": 31.2}, "structure": {"cell": {"a": 4.334, "c": 15.805}, "sites": [["Sr", "3a", 0, 0, 0], ["Pd", "3a", 0, 0, 0.1936], ["Cu", "3a", 0, 0, 0.8099], ["Zn", "3a", 0, 0, 0.5016]], "relaxed_in": "r²SCAN", "starting_structure": "a calculated one from the Alexandria database"}, "ground_state": {"method": "r²SCAN", "program": "dft", "energy_above_hull_meV_per_atom": 23, "magnetic_order": "none"}, "notes_on_the_results": {"notes": ["The plasma frequency is 6.29 eV in the ab plane and 3.07 along c, with a root mean square of 5.44. On their own k-mesh, these sums have 0.40 states per eV and atom at the Fermi level.", "The resistivity times λ is 10.9 × 10⁻¹⁶ Ω m² in the ab plane and 31.2 along c, with a harmonic mean of 13.9."]}, "run_times": {"this_property": ["r²SCAN single point with band energies, 4 runs (4 atoms, 675 k-points): from 11 s (bands at 101 k-points) to 34 s (bands at 320 k-points) on 4 vCPUs, summing to 86 s.", "r²SCAN single point with band energies (4 atoms, 675 k-points, bands at 638 k-points): 9 s on 16 vCPUs (AMD EPYC).", "BoltzTraP2, band interpolation and Boltzmann transport, 3 runs (4 atoms, 3 bands): from 8 s (264 irreducible k-points) to 11 s (101 irreducible k-points) on 4 vCPUs (AMD EPYC), summing to 28 s.", "Together these used 10 vCPU-minutes."]}}